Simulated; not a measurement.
{"formula": "Sc6NiIn2", "space_group": "P-62m", "property": "magnetic ground state among collinear orders", "method": {"name": "r²SCAN", "program": "dft", "known_error": "On metals with no moment on V to Ni or in an f shell in our tests, it told rightly whether a magnet has a net moment or is an antiferromagnet in 4 of 7, gave moments to 7 of 18 that have no magnetic order, and made weak magnets' moments several times too large. Its competing phases and elements may have used any of our builds. Put on one zero, their energies agreed within 0.13 meV per atom in nine of ten, but about one magnetic run in fifty ended in another state."}, "notes": ["The moments are spins alone, and a site's is that within a sphere whose radius is about 0.4 of its atom's shortest bond.", "A label such as Sc1 counts that element's sites, in the structure's order.", "The polarisation is averaged over about 0.1 eV.", "r²SCAN can give a metal moments that are too large, or that the real one lacks, and can choose the wrong order."], "caution": "Some of these results are doubtful; see the notes after them.", "structure": {"cell": {"a": 8.139, "c": 3.482}, "sites": [["Sc", "3f", 0.3924, 0, 0], ["Sc", "3g", 0.7618, 0, 0.5], ["Ni", "1a", 0, 0, 0], ["In", "2d", "1/3", "2/3", 0.5]], "relaxed_in": "r²SCAN", "starting_structure": "a calculated one from the Alexandria database"}, "values": {"magnetic_order": "ferromagnetic", "kind_of_order_is_decided_in_this_method": true, "net_moment_μB_per_formula_unit": 3.19, "magnetisation_T": 0.19, "site_moments_μB": {"Sc1": 0.37, "Sc2": 0.18, "Ni": 0.1, "In": -0.06}, "spin_polarisation_at_fermi_level_percent": 69, "list_of_orders": [{"order": "parallel spins", "energy_meV_per_magnetic_atom": 0}, {"order": "spins opposed in none of the Sc1–Sc2 pairs at 3.47 Å and 2/3 of the Sc2–Sc2 pairs at 5.48 Å (0.2 μB on only 2/3 of the Sc)", "energy_meV_per_magnetic_atom": 51}, {"order": "spins opposed in all of the Sc1–Sc2 pairs at 3.47 Å (0.2 μB on only 2/3 of the Sc)", "energy_meV_per_magnetic_atom": 68}]}, "ground_state": {"method": "r²SCAN", "program": "dft", "energy_above_hull_meV_per_atom": 11}, "notes_on_the_results": {"notes": ["By their coarse meshes of k-points, the list's energies can be several meV off.", "This is the lowest state found from seven collinear starts. The list's distances and energies, per magnetic atom, are from rougher runs with fewer k-points, on the structure relaxed from parallel spins. With the two compared states relaxed and with the full k-points, the best other state lies 50 meV per magnetic atom higher. The list leaves out the state without moments, which lies at +105. The atoms that count as magnetic here are half of the Sc."]}}